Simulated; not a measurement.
{"formula": "SnF4", "space_group": "Cmmm", "property": "relaxed structure and formation energy", "method": {"name": "r²SCAN+rVV10", "program": "dft", "known_error": "On crystals of molecules or chains in our tests, it missed measured formation enthalpies by 0.07 eV per atom and volumes by 3% on average; but in 131 F-rich crystals, r²SCAN+rVV10, mostly without a U, made every volume smaller than the measured one, by 6% on average. Its competing phases and elements may have used any of our builds. Put on one zero, their energies agreed within 0.13 meV per atom in nine of ten, but about one magnetic run in fifty ended in another state."}, "notes": ["The values with spin–orbit coupling rest on a further run, with no atom moved. All the others leave it out.", "The hull is built from a list of measured and predicted phases of these elements, in the same method. Most of those were relaxed by a learned potential and then loosely by DFT, which in a few left the potential's cell as it was.", "A label such as F1 counts that element's sites, in the structure's order.", "The formation energy is relative to grey Sn and F₂ molecules.", "The gap of a halide in r²SCAN+rVV10 is typically 25 to 35% too narrow, by our tests."], "structure": {"cell": {"a": 5.525, "b": 6.893, "c": 3.312}, "sites": [["Sn", "2a", 0, 0, 0], ["F", "4h", 0.2223, 0, 0.5], ["F", "4i", 0, 0.2752, 0]], "relaxed_in": "r²SCAN+rVV10", "before_relaxation": {"source": "a calculated one from the Open Quantum Materials Database", "space_group": "Cmmm", "cell": {"a": 5.498, "b": 6.544, "c": 3.307}, "sites": [["Sn", "2a", 0, 0, 0], ["F", "4h", 0.2259, 0, 0.5], ["F", "4i", 0, 0.2927, 0]]}}, "values": {"formation_energy_eV_per_atom": -2.604, "energy_above_hull_meV_per_atom": 70, "cohesive_energy_eV_per_atom": 4.01, "band_gap_eV": 4.27, "gap_is_direct": false, "least_direct_gap_eV": 4.31, "density_g_per_cm3": 5.13, "volume_Å3_per_atom": 12.61, "magnetic_order": "none", "formation_energy_with_spin_orbit_eV_per_atom": -2.598, "band_gap_with_spin_orbit_eV": 4.28, "least_direct_gap_with_spin_orbit_eV": 4.31, "dimensions_of_bonding": 1, "is_polar": false, "nearest_neighbours_Å": {"Sn–F": 1.9}, "neighbours": {"Sn": "6 F (2 at 1.90 and 4 at 2.06 Å) [SnF₆ octahedron, angles 73 to 107°]", "F1": "2 Sn at 2.06 Å (107° apart)", "F2": "1 Sn at 1.90 Å"}, "shortest_distances_of_other_pairs_Å": {"Sn–Sn": 3.31}, "lowest_mixture_of_other_formulas": [{"formula": "SnF3", "space_group": "C2/c", "share_of_atoms": 0.8, "formation_energy_eV_per_atom": -2.645, "structure_is_by_analogy": true}, {"formula": "F2", "space_group": "Cmce", "share_of_atoms": 0.2, "formation_energy_eV_per_atom": -0.092, "structure_is_from": "the Materials Project"}], "energy_above_that_mixture_meV_per_atom": -469}, "measured": ["Measured on SnF4 (I4/mmm): cohesive energy 3.69 eV per atom (heats of formation).", "Measured on SnF4 (tetragonal, I4/mmm): density 4.78 g/cm³.", "Measured on SnF4 (I4/mmm): density 4.78 g/cm³ (292 K).", "Measured on SnF4 (tetragonal, I4/mmm): density 4.78 g/cm³ (298 K).", "Measured on SnF4 (I4/mmm): formation enthalpy -1188 kJ/mol (298.15 K).", "Measured on SnF4 (I4/mmm): volume 13.01 Å³/atom (diffraction)."], "notes_on_the_results": {"notes": ["DFT reaches this structure both by itself and after a learned potential has taken the relaxation's first steps. No distortion of lower symmetry was looked for, except any that an order of spins or orbitals brings, so the crystal may be unstable against one.", "Through its 6 F, Sn shares edges with 2 Sn.", "The strongest bonds, judged by their lengths, form chains, and the shortest contact between those is F–F at 2.74 Å.", "The crystal lies 70 meV per atom above another structure of this formula, a measured one (COD 1528582) in space group I4/mmm. That structure has a formation energy of −2.673 eV per atom and 12.7 Å³ per atom, and is listed with 5 atoms in its primitive cell. On its own mesh of k-points, that structure's gap is 4.2 eV in r²SCAN+rVV10.", "No moments survive from a start with parallel spins.", "The band gap is indirect, from the zone-boundary point k = (0, 1, 0.5) to Γ. The least direct gap lies at Γ. Here k is in the reciprocal axes of the conventional cell."]}, "run_times": {"relaxation_and_ground_state": ["The learned potential PET-MAD, first guess at the structure, which DFT may not use (5 atoms): 15 s on 4 vCPUs (AMD EPYC).", "r²SCAN+rVV10 single point, 3 runs (5 atoms): from 5 s (90 k-points) to 7 s (180 k-points, spin-polarised) on 4 vCPUs (AMD EPYC), summing to 18 s.", "r²SCAN+rVV10 relaxation, 3 runs (5 atoms): from 5 s (90 k-points, 3 steps) to 9 s (128 k-points, 9 steps) on 4 vCPUs (AMD EPYC), summing to 21 s.", "r²SCAN+rVV10 relaxation (5 atoms, 588 k-points, 2 steps): 5 s on 16 vCPUs (AMD EPYC).", "r²SCAN+rVV10 single point with band energies, 2 runs (5 atoms, 128 k-points): 4 s (bands at 16 k-points) and 6 s (bands at 157 k-points) on 4 vCPUs (AMD EPYC).", "r²SCAN+rVV10+SOC single point with band energies (5 atoms, 90 k-points, bands at 12 k-points): 9 s on 4 vCPUs (AMD EPYC).", "Together these used 6.2 vCPU-minutes."]}}